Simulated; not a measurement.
{"material": "amorphous Al₅₉Si₄₁ oxynitride with 12% N", "family": "amorphous high-κ oxides", "design": {"base": "Al", "second": "Si", "second_percent": 41, "third": null, "third_percent": 0, "fourth": null, "fourth_percent": 0, "nitrogen": 12}, "nominal_atomic_percent": {"Al": 22.62, "N": 7.4, "O": 54.26, "Si": 15.72}, "method": "One cell of this glass, which learned potentials quenched from the melt and DFT then relaxed. One cell's values scatter about the glass's. Springs kept the hot anions from pairing. So fast a quench leaves more disorder than a real glass has, and the composition may really crystallise or unmix. VASP then calculated the cells in r²SCAN+rVV10 at one k-point, without spin. A cell counts as relaxed if no force is over 0.15 eV/Å. A learned potential proposes how the ions follow a strain or a field, and directions in which it slides are pinned. That can leave one cell's modulus a fifth too high. The moduli are Voigt's averages, an upper bound. Neighbours are counted within 1.32 times the cation's usual distance to its three nearest anions, and their means are over the cations. The mean bond length averages each kind of bond's median. The formation energy is from the elements' crystals and molecules, whose runs had their own cutoff and k-meshes, with no correction. The electrons' responses are plain r²SCAN's. The spectrum is of independent electrons on a finer mesh, with the empty bands raised by HSE06's shift. Tauc's line is fitted where α is 30,000 to 200,000 per cm, and no gap is given where it ends well below the cells' lowest transitions. The index is at 633 nm, from ε∞ in a finite field, with that spectrum's dispersion.", "check_against_measurements": {"summary": "Against measurements on dense films and bulk glasses of oxides and oxynitrides, this method's mean error, and its root-mean-square error in a change, were: density 1% low and 5% (45 cases); Young's modulus 18% low and 21% (29 cases); index 1% high and 3% (34 cases); dielectric constant κ 3% low and 37% (76 cases); Tauc gap 13% low and 23% (31 cases, and 1 with no value). Over amorphous materials of all sorts, they were 1% high and 2% for 50 bond lengths, and 1% high and 13% for 53 coordination numbers. No formation energy or thermal conductivity was compared.", "properties": {"density": {"bar": "met", "least_change_taken_as_resolved": "12%"}, "Young's modulus": {"bar": "missed, with an error in a change of 21% (23% among films), against a bar of 11% and 64% for predicting no change", "least_change_taken_as_resolved": "26%"}, "refractive index": {"bar": "missed, with an error in a change of 4.1% among films, against a bar of 3.5% and 19% for predicting no change", "least_change_taken_as_resolved": "7%"}, "dielectric constant κ": {"bar": "missed, with an error in a change of 37% (45% among films), against a bar of 15% and 90% for predicting no change", "least_change_taken_as_resolved": "57%"}, "Tauc gap": {"bar": "missed, with an error in a change of 23%, against a bar of 9% and 39% for predicting no change", "least_change_taken_as_resolved": "26%"}, "mean bond length": {"bar": "missed, with an error in a change of 2.7% among films, against a bar of 2% and 22% for predicting no change", "least_change_taken_as_resolved": "4%"}, "mean coordination number": {"bar": "missed, with an error in a change of 13% (15% among films), against a bar of 10% and 69% for predicting no change", "least_change_taken_as_resolved": "17%"}}}, "atoms_in_the_cell": {"Al": 23, "N": 7, "O": 54, "Si": 15}, "density_g_per_cm3": 2.753, "youngs_modulus_gpa": 129.317, "mean_coordination": 4.211, "mean_bond_length_angstrom": 1.751, "formation_energy_ev_per_atom": -2.854, "bulk_modulus_gpa": 90.739, "shear_modulus_gpa": 51.216, "failures": [], "structure_from_the_learned_potential": {"cubic_cell_side_angstrom": 10.661, "positions_angstrom": {"Al": [[3.863, 1.546, 0.547], [2.35, 9.576, 7.944], [2.31, 10.14, 4.837], [9.975, 2.267, 1.256], [7.081, 6.569, 10.077], [4.396, 3.013, 4.079], [6.979, 7.218, 3.006], [2.061, 5.167, 4.285], [4.689, 6.883, 0.63], [4.059, 7.877, 3.773], [2.399, 5.571, 10.478], [6.849, 9.316, 4.946], [5.959, 9.873, 10.497], [9.639, 3.077, 8.688], [5.573, 2.635, 6.952], [3.35, 9.56, 1.638], [3.099, 1.662, 6.366], [9.298, 7.772, 1.32], [10.006, 6.371, 4.213], [4.899, 4.004, 9.769], [5.981, 5.629, 7.495], [7.993, 10.333, 2.074], [9.117, 6.281, 7.84]], "N": [[4.818, 10.612, 1.19], [8.641, 6.361, 0.382], [2.543, 1.335, 9.916], [4.095, 9.39, 8.48], [0.306, 2.066, 2.91], [6.398, 0.076, 8.937], [5.769, 8.022, 10.213]], "O": [[0.72, 5.765, 0.075], [7.089, 2.065, 6.433], [2.655, 3.588, 3.734], [9.63, 3.841, 0.716], [5.058, 2.652, 0.088], [4.77, 6.814, 7.731], [0.487, 5.26, 3.65], [8.439, 2.025, 9.435], [9.127, 1.236, 4.958], [9.103, 5.83, 6.095], [2.722, 8.3, 4.926], [2.484, 10.609, 6.541], [8.6, 1.5, 2.241], [0.634, 9.955, 4.481], [3.355, 7.048, 9.961], [10.073, 7.746, 2.976], [8.298, 3.681, 4.786], [4.298, 3.008, 5.785], [6.632, 10.301, 3.343], [2.437, 1.306, 4.582], [3.812, 9.903, 3.473], [7.402, 6.324, 8.319], [6.449, 5.303, 5.857], [5.948, 9.781, 6.326], [5.744, 6.35, 2.089], [1.892, 9.927, 0.916], [2.255, 2.65, 7.462], [0.562, 3.055, 9.363], [2.88, 1.767, 2.003], [0.965, 9.889, 9.125], [9.057, 10.183, 8.789], [5.845, 7.969, 4.186], [4.62, 1.169, 7.323], [5.644, 5.504, 10.294], [3.831, 7.936, 1.931], [2.019, 5.882, 5.858], [3.631, 6.067, 3.738], [9.551, 2.885, 6.986], [9.502, 10.176, 3.034], [9.908, 7.725, 8.377], [8.132, 6.111, 3.845], [10.038, 8.82, 0.185], [0.15, 7.649, 5.242], [9.521, 4.904, 8.952], [5.56, 3.98, 8.104], [5.29, 4.082, 3.109], [3.579, 5.381, 1.23], [8.543, 8.859, 4.922], [7.754, 8.445, 1.994], [1.776, 8.057, 7.368], [10.601, 0.962, 0.289], [3.004, 4.124, 9.577], [5.091, 1.546, 3.638], [7.599, 10.536, 0.369]], "Si": [[2.077, 2.75, 9.036], [1.664, 7.428, 5.929], [10.098, 9.042, 9.265], [10.035, 8.971, 4.183], [9.693, 1.134, 3.464], [1.304, 0.295, 10.479], [5.146, 0.193, 2.893], [7.883, 5.167, 5.199], [7.945, 0.505, 9.456], [4.495, 7.816, 8.946], [5.327, 10.383, 7.707], [4.531, 5.326, 2.564], [8.526, 2.452, 5.858], [9.837, 5.226, 10.606], [1.932, 2.148, 3.233]]}}, "structure_relaxed_by_dft": {"cubic_cell_side_angstrom": 10.653, "positions_angstrom": {"Al": [[3.865, 1.546, 0.55], [2.346, 9.579, 7.938], [2.309, 10.137, 4.83], [9.954, 2.263, 1.256], [7.069, 6.558, 10.069], [4.398, 3.003, 4.072], [6.976, 7.208, 3.0], [2.064, 5.16, 4.297], [4.683, 6.876, 0.637], [4.056, 7.864, 3.784], [2.397, 5.571, 10.474], [6.843, 9.303, 4.945], [5.956, 9.864, 10.484], [9.639, 3.083, 8.681], [5.567, 2.637, 6.949], [3.341, 9.539, 1.644], [3.102, 1.666, 6.356], [9.286, 7.769, 1.314], [9.999, 6.363, 4.207], [4.904, 3.997, 9.77], [5.964, 5.624, 7.482], [7.983, 10.325, 2.07], [9.103, 6.276, 7.835]], "N": [[4.812, 10.6, 1.191], [8.626, 6.357, 0.381], [2.546, 1.334, 9.905], [4.09, 9.392, 8.479], [0.307, 2.062, 2.903], [6.403, 0.068, 8.923], [5.765, 8.016, 10.208]], "O": [[0.715, 5.77, 0.061], [7.088, 2.069, 6.448], [2.66, 3.591, 3.74], [9.63, 3.838, 0.713], [5.075, 2.63, 0.079], [4.76, 6.814, 7.728], [0.495, 5.254, 3.651], [8.435, 2.034, 9.43], [9.114, 1.224, 4.953], [9.093, 5.825, 6.089], [2.715, 8.293, 4.922], [2.494, 10.605, 6.532], [8.592, 1.492, 2.239], [0.632, 9.958, 4.473], [3.351, 7.044, 9.961], [10.065, 7.735, 2.97], [8.29, 3.672, 4.78], [4.303, 3.003, 5.776], [6.63, 10.283, 3.344], [2.441, 1.309, 4.575], [3.811, 9.894, 3.476], [7.385, 6.317, 8.309], [6.434, 5.296, 5.844], [5.929, 9.781, 6.312], [5.737, 6.343, 2.091], [1.891, 9.927, 0.918], [2.263, 2.662, 7.452], [0.568, 3.056, 9.354], [2.891, 1.797, 1.998], [0.966, 9.884, 9.118], [9.063, 10.192, 8.769], [5.841, 7.956, 4.182], [4.614, 1.177, 7.329], [5.633, 5.5, 10.294], [3.828, 7.921, 1.942], [2.011, 5.872, 5.871], [3.63, 6.057, 3.749], [9.557, 2.882, 6.977], [9.491, 10.158, 3.028], [9.895, 7.725, 8.353], [8.127, 6.105, 3.838], [10.025, 8.819, 0.179], [0.147, 7.647, 5.238], [9.509, 4.9, 8.94], [5.548, 3.98, 8.099], [5.293, 4.07, 3.102], [3.565, 5.375, 1.237], [8.533, 8.846, 4.924], [7.743, 8.439, 1.991], [1.773, 8.061, 7.367], [10.587, 0.965, 0.282], [3.014, 4.117, 9.586], [5.098, 1.535, 3.648], [7.598, 10.523, 0.363]], "Si": [[2.085, 2.752, 9.028], [1.66, 7.423, 5.932], [10.093, 9.04, 9.249], [10.027, 8.962, 4.182], [9.695, 1.123, 3.462], [1.302, 0.301, 10.468], [5.146, 0.189, 2.89], [7.873, 5.162, 5.19], [7.941, 0.51, 9.446], [4.49, 7.817, 8.943], [5.32, 10.378, 7.703], [4.525, 5.315, 2.567], [8.524, 2.446, 5.854], [9.821, 5.227, 10.596], [1.93, 2.158, 3.228]]}}, "run_times": ["melt and quench on the learned potential PET-MAD-S 1.6 (with VASP's single points, to correct its pressure), 6 runs (99 to 102 atoms): 2,600 to 6,880 s each on 4 vCPUs (AMD EPYC, Intel Xeon).", "r²SCAN+rVV10 relaxation in VASP, 6 runs (99 to 102 atoms): 259 to 756 s each on 16 vCPUs (AMD EPYC).", "r²SCAN response to a field in VASP, 4 runs (99 to 102 atoms): 420 to 852 s each on 16 vCPUs (AMD EPYC, Intel Xeon).", "r²SCAN+rVV10 force constants in VASP, 4 runs (99 to 102 atoms): 314 to 1,245 s each on 16 vCPUs (AMD EPYC, Intel Xeon).", "r²SCAN+rVV10 elastic constants in VASP, with no result: 636 s on 16 vCPUs (Intel Xeon).", "HSE06 levels in VASP, 4 runs (99 to 102 atoms): 82 to 115 s each on 16 vCPUs (AMD EPYC, Intel Xeon).", "r²SCAN optical spectrum in VASP, 4 runs (99 to 102 atoms): 311 to 690 s each on 16 vCPUs (AMD EPYC, Intel Xeon).", "r²SCAN+rVV10 elastic constants in VASP, 5 runs (99 to 102 atoms): 588 to 820 s each on 16 vCPUs (AMD EPYC, Intel Xeon)."]}